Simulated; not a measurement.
{"formula": "(NH4)2Cu(PO3F)2·2H2O", "space_group": "C2/m", "property": "band gap", "method": {"name": "HSE06, without phonons or spin–orbit coupling", "program": "dft", "known_error": "In our tests on nine magnetic oxides of copper, HSE06's gap was always wider than the measured one, by 1.4 eV on average."}, "notes": ["Whether the gap is direct is judged in the zone of the magnetic cell, which is twice as large as the crystal's primitive cell and folds its bands.", "Excitations within a partly filled d shell can absorb light far below this gap.", "The remaining notes are on the crystal's structure and ground state.", "r²SCAN binds monovalent Cu in oxides too weakly against divalent Cu and the metal, by about 0.1 eV for each Cu atom in our test against measurement. So it makes Cu₂O unstable against CuO and Cu, though the real one is stable.", "r²SCAN+rVV10 can choose the wrong magnetic order, or give one to a crystal that really has none."], "structure": {"cell": {"a": 13.264, "b": 5.172, "c": 7.395, "beta": 114.7}, "sites": [["N", "4i", 0.3324, 0, 0.2268], ["H", "4i", 0.2474, 0, 0.1773], ["H", "4i", 0.3688, 0, 0.3815], ["H", "8j", 0.0235, 0.1508, 0.3566], ["H", "8j", 0.1427, 0.3413, 0.8262], ["Cu", "2a", 0, 0, 0], ["P", "4i", 0.3672, 0, 0.7745], ["O", "4i", 0.0219, 0, 0.7058], ["O", "4i", 0.4289, 0, 0.6431], ["O", "8j", 0.1202, 0.2575, 0.1021], ["F", "4i", 0.2391, 0, 0.627]], "relaxed_in": "r²SCAN+rVV10", "starting_structure": "a measured one from the Crystallography Open Database"}, "values": {"band_gap_eV": 4.31, "gap_type": "indirect", "least_direct_gap_eV": 4.34, "sizes_of_the_largest_moments_within_atomic_spheres_μB": {"Cu": 0.81}}, "ground_state": {"method": "r²SCAN+rVV10", "program": "dft", "energy_above_hull_meV_per_atom": 12, "band_gap_eV": 1.24, "magnetic_order": "antiferromagnetic"}, "run_times": {"this_property": ["HSE06 single point with band energies (54 atoms, 18 k-points, bands at 9 k-points, spin-polarised): 2.0 min on 16 vCPUs (AMD EPYC)."]}}